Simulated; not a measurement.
{"formula": "Cs2AgBiF6", "space_group": "Fm-3m", "property": "spin–orbit splittings at the band edges", "method": {"name": "r²SCAN with spin–orbit coupling", "program": "dft", "known_error": "In our tests on 11 semiconductors with no atom heavier than tellurium, r²SCAN's split-off energies were typically 5% under the measured ones (in Carrier and Wei, arXiv:cond-mat/0403409), while its gaps are usually too narrow, and its spin splittings have had only one test against measurement (Sakano et al., arXiv:1205.3005)."}, "notes": ["The bands, and so the gap, were made self-consistent with spin–orbit coupling, with no atom moved.", "The crystal has an inversion, which with time reversal keeps every level twofold, so no band's spins are split.", "The remaining notes are on the crystal's structure and ground state.", "r²SCAN puts Cu's and Ag's filled d levels too high, so such a compound's gap is typically 1 to 2 eV too narrow, and can close.", "With spin–orbit coupling a gap in r²SCAN is usually too narrow, so it needn't be nearer the real one than the gap without."], "structure": {"cell": {"a": 9.358}, "sites": [["Cs", "8c", 0.25, 0.25, 0.25], ["Ag", "4a", 0, 0, 0], ["Bi", "4b", 0.5, 0.5, 0.5], ["F", "24e", 0.2588, 0, 0]], "relaxed_in": "r²SCAN", "starting_structure": "a calculated one from the Materials Project"}, "values": {"r²SCAN_gap_without_the_coupling_eV": 3.19, "r²SCAN_gap_with_the_coupling_eV": 2.73, "valence_top_at": "X", "conduction_bottom_at": "Γ", "valence_spin_splitting_meV": 0, "valence_spin_splitting_coefficient_α_eV_Å": 0, "conduction_spin_splitting_meV": 0, "conduction_spin_splitting_coefficient_α_eV_Å": 0}, "ground_state": {"method": "r²SCAN", "program": "dft", "energy_above_hull_meV_per_atom": 7, "magnetic_order": "none"}, "notes_on_the_results": {"notes": ["Without the coupling, neither edge is a threefold level that lies clear of the other bands, so no split-off energy is given."]}, "run_times": {"this_property": ["r²SCAN+SOC single point with band energies (10 atoms, 4×4×4 k-mesh, with a search for the band edges over many further k-points): 6 s on 16 vCPUs (Intel Xeon)."]}}